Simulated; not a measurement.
{"formula": "Sc4HfP5", "space_group": "Immm", "property": "plasma frequency and Fermi velocity", "method": {"name": "r²SCAN", "program": "The DFT code and BoltzTraP2 26.3.1", "known_error": "In our tests on 28 metals, its plasma frequencies missed the measured ones by 13% in the median and were mostly too high, most of all in the magnets Fe and FeSn, at 1.7 and 2.6 times the measured."}, "notes": ["BoltzTraP2 interpolated the bands from 507 irreducible k-points. The sums over the Fermi surface are at 300 K, without spin–orbit coupling. The plasma frequency is Drude's, unscreened. All electrons are taken to have one mean free path λ, which isn't calculated. Correlations that make electrons heavier are left out."], "structure": {"cell": {"a": 3.74, "b": 5.288, "c": 18.73}, "sites": [["Sc", "4i", 0, 0, 0.2001], ["Sc", "4i", 0, 0, 0.3991], ["Hf", "2a", 0, 0, 0], ["P", "2d", 0.5, 0, 0.5], ["P", "4j", 0.5, 0, 0.0986], ["P", "4j", 0.5, 0, 0.3]], "relaxed_in": "r²SCAN", "starting_structure": "a calculated one from the Alexandria database"}, "values": {"plasma_frequency_eV": 3.61, "rms_fermi_velocity_1e5_m_per_s": 7.12, "resistivity_times_mean_free_path_1e-16_ohm_m2": 27.8, "lowest_plasma_frequency_eV": 3.04, "highest_plasma_frequency_eV": 3.94, "resistivity_times_mean_free_path_along_best_axis_1e-16_ohm_m2": 24.3, "resistivity_times_mean_free_path_along_worst_axis_1e-16_ohm_m2": 37.3}, "ground_state": {"method": "r²SCAN", "program": "dft", "energy_above_hull_meV_per_atom": 5, "magnetic_order": "none"}, "notes_on_the_results": {"notes": ["The plasma frequency is 3.94 eV along b, 3.79 along a and 3.04 along c, with a root mean square of 3.61. On their own k-mesh, these sums have 0.18 states per eV and atom at the Fermi level.", "The resistivity times λ is 24.3 × 10⁻¹⁶ Ω m² along b, 25.0 along a and 37.3 along c, with a harmonic mean of 27.8."]}, "run_times": {"this_property": ["r²SCAN single point with band energies, 5 runs (10 atoms, 288 k-points): from 9 s (bands at 76 k-points) to 14 s (bands at 507 k-points) on 16 vCPUs (AMD EPYC), summing to 60 s.", "BoltzTraP2, band interpolation and Boltzmann transport, 3 runs (10 atoms, 7 bands): from 8 s (76 irreducible k-points) to 9 s (507 irreducible k-points) on 4 vCPUs (AMD EPYC), summing to 25 s.", "Together these used 18 vCPU-minutes."]}}